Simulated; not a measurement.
{"fragment": "SiI3", "formula": "SiI3", "face": "C54-TiSi₂(131)", "about": "Part of a network of reactions for the thermal atomic layer deposition of TiSi2 on itself. The slab was cut from the crystal at rev-vdW-DF2's lattice (a = 4.805, b = 8.267, c = 8.541 Å), and is 7.5 Å thick, with its lowest 50% of atoms held and Si and Ti outermost. In rev-vdW-DF2 its surface energy is 10% above that of the lowest face that was tried, (111), at chemical potentials midway between those of the film's equilibria with its two neighbouring solids. In rev-vdW-DF2's tests of this slab with Cl, CO and an adatom, a finer k-mesh than the energies' moved an energy of adsorption by up to 0.01 eV (0.8%), a wider cell (where the site was the same) by 0.008 eV (0.5%), and more held layers by 0.01 eV (0.7%), where the percentages are of those energies' mean size. By rev-vdW-DF2's static energies this ending would take up more Si even at the film's Si-poor limit, so a lone fragment here binds to a face that would probably be partly covered. The film is taken to be this form of the crystal, though it may grow in another, or be amorphous.", "method": "Plane-wave PAW DFT. rev-vdW-DF2 made the structures and vibrations, from starts that learned potentials proposed, and r²SCAN+rVV10, optB88-vdW and RPBE are single points on those structures. optB88-vdW is close kin to rev-vdW-DF2, so their agreement shows little, and RPBE has no dispersion, so it binds large fragments too weakly. A star marks what is adsorbed. Each fragment is alone in its cell on a clean face, where a film that grows is crowded and rough. Energies are electronic, with no zero-point energy unless they say so. The slab is Ti24Si48, with its lowest 36 atoms held, in a cell of 1.11 nm² by 25 Å, with a dipole correction. Its k-mesh is 2×2 shifted for structures and 3×3 shifted for energies, which are extrapolated from a Gaussian smearing of 0.2 eV. Each energy had a search for lower electronic states. rev-vdW-DF2's also tested for a magnet, and the other methods have spin only where it found one. Free molecules and solids were relaxed in rev-vdW-DF2 too, in cells and meshes of their own, and each method has one cutoff for them and the slab. Atoms count as bonded within 1.22 times the sum of their covalent radii plus 0.1 Å, and hollows of different stacking aren't told apart. Wavenumbers are with the slab held still, so by the reduced mass the stretch of a bond to one of its atoms is too low, by up to about half where that atom is much the lighter.", "search": "The learned potential PET-MAD relaxed 112 starts, which were made by docking it at random sites. It then tried 64 changes to the lowest. Another learned potential relaxed 144 more starts. DFT relaxed 4 of the proposed structures.", "known_errors": ["Against 9 binding energies of H, O and small molecules on Ru, Rh and Ir, derived from measurements, the mean absolute error was 0.33 eV (29% of the mean size) in rev-vdW-DF2, 0.49 (43%) in r²SCAN+rVV10, 0.33 (29%) in optB88-vdW and 0.29 (25%) in RPBE. In rev-vdW-DF2, all of them were too strong. RPBE's error is mostly that of NH₃ and two alkanes, which it binds too weakly or not at all. In rev-vdW-DF2, 7 differences between them of over 0.2 eV (0.61 on average) were 25% off, and 100% had the right sign. So rev-vdW-DF2 missed our pass mark (0.2 eV and 25%, with differences under 50% off and 85% right in sign). Trends between faces are barely tested. No measured case had a halogen, a precursor or a large ligand, or was on Mo or a compound.", "A random 75 early fragments were searched again, about three times as hard and from another seed. In rev-vdW-DF2 that found a state over 0.1 eV lower (3% of a mean formation energy) in 6 of them, by at most 0.8 eV. The larger ones among them had had about 50 to 65 starts on PET-MAD, where later ones have 112."], "first_starts_that_became_something_else_on_PET-MAD": {"3 I* + Si*": 43, "SiI* + 2 I*": 40, "SiI2* + I*": 20}, "formation_energy_eV": {"reaction": "3 HI(g) + SiH4(g) → SiI3* + 3.5 H2(g)", "rev-vdW-DF2": -4.88, "r²SCAN+rVV10": -4.86, "optB88-vdW": -4.93, "RPBE": -3.32, "range": "1.61 eV, 36% of their mean size (0.07 eV without RPBE)", "signs": "agree"}, "in_rev-vdW-DF2": {"bonded": "I to 1 Ti (×2); Si to 1 Si and 2 Ti", "bonds_to_the_slab_Å": {"I1–Ti(s)": [2.81], "Si2–Ti(s)": [2.54, 3.1], "Si2–Si(s)": [2.85], "I3–Ti(s)": [2.71]}, "own_bonds_Å": {"I1–Si2": 2.77, "Si2–I3": 2.92, "Si2–I4": 2.51}, "bader_charge_e": -0.76, "bader_charges_e": {"I1": -0.4, "Si2": 0.48, "I3": -0.42, "I4": -0.42}, "work_function_eV": {"clean": 4.38, "with_it": 4.8}, "d_band_centre_of_the_bonded_atoms_when_clean_eV": 1.04, "largest_move_of_a_slab_atom_Å": 0.13, "wavenumbers_cm-1": "23 27 33 45 57 68 82 96 109 154 199 339", "poses_and_their_eV_above_it_on_the_structures_mesh": [["I to 1 Ti (×2); Si to 1 Si and 2 Ti", 0.0], ["I to 1 Ti (×3)", 0.75]], "structure_Å": "I1 0.00 0.00 2.60; Si2 2.64 0.15 1.78; I3 2.68 2.90 2.74; I4 3.79 -0.82 3.79; Ti(s) -1.02 -0.50 0.03; Ti(s) 3.51 -0.23 -0.57; Ti(s) 2.64 2.70 0.03; Si(s) 1.45 -1.64 -0.08"}, "doubts": ["Some of these results are doubtful; see the notes after them."], "notes_on_the_results": {"doubts": ["In DFT 2 of its 4 starts didn't stay whole, and the lowest of those became SiI* + 2 I*, so this minimum may be a high and short-lived one, whose energy is no guide to how strongly the face binds it."]}, "run_times": ["a search for a fragment's poses with the learned potential PET-MAD (76 atoms): 366 s on 16 vCPUs (Intel Xeon).", "relaxations with a learned potential, and not DFT (76 atoms): 21 s on one shared H100.", "rev-vdW-DF2 relaxation of a slab, 5 runs (72 to 76 atoms): 31 to 216 s each on 16 vCPUs (AMD EPYC).", "rev-vdW-DF2 single point on a slab, with a search for lower electronic states, 3 runs (72 to 76 atoms): 14 to 344 s each on 16 vCPUs (AMD EPYC).", "r²SCAN+rVV10 single point on a slab, with a search for lower electronic states, 2 runs (72 to 76 atoms): 104 to 297 s each on 16 vCPUs (AMD EPYC, Intel Xeon).", "optB88-vdW single point on a slab, with a search for lower electronic states, 2 runs (72 to 76 atoms): 31 to 49 s each on 16 vCPUs (AMD EPYC).", "RPBE single point on a slab, with a search for lower electronic states, 2 runs (72 to 76 atoms): 40 to 45 s each on 16 vCPUs (AMD EPYC, Intel Xeon).", "rev-vdW-DF2 force constants of an adsorbate by finite differences in the DFT code (76 atoms): 288 s on 16 vCPUs (Intel Xeon)."]}